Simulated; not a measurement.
{"formula": "La3Au2N", "space_group": "C2/c", "property": "plasma frequency and Fermi velocity", "method": {"name": "r²SCAN", "program": "The DFT code and BoltzTraP2 26.3.1", "known_error": "In our tests on 28 metals, its plasma frequencies missed the measured ones by 13% in the median and were mostly too high, most of all in the magnets Fe and FeSn, at 1.7 and 2.6 times the measured."}, "notes": ["BoltzTraP2 interpolated the bands from 3976 irreducible k-points. The sums over the Fermi surface are at 300 K, without spin–orbit coupling. The plasma frequency is Drude's, unscreened. All electrons are taken to have one mean free path λ, which isn't calculated. Correlations that make electrons heavier are left out."], "values": {"plasma_frequency_eV": 1.95, "rms_fermi_velocity_1e5_m_per_s": 2.52, "resistivity_times_mean_free_path_1e-16_ohm_m2": 36.3, "lowest_plasma_frequency_eV": 1.76, "highest_plasma_frequency_eV": 2.06, "resistivity_times_mean_free_path_along_best_axis_1e-16_ohm_m2": 31.2, "resistivity_times_mean_free_path_along_worst_axis_1e-16_ohm_m2": 41.8}, "structure": {"cell": {"a": 12.037, "b": 7.458, "c": 7.268, "beta": 106.02}, "sites": [["La", "4e", 0, 0.1026, 0.25], ["La", "8f", 0.1364, 0.4336, 0.9835], ["Au", "8f", 0.1744, 0.1728, 0.6418], ["N", "4e", 0, 0.4186, 0.25]], "relaxed_in": "r²SCAN", "starting_structure": "a calculated one from the Alexandria database"}, "ground_state": {"method": "r²SCAN", "program": "dft", "energy_above_hull_meV_per_atom": 76, "magnetic_order": "none"}, "notes_on_the_results": {"notes": ["The plasma frequency is 2.06 eV at 7° from [10−1], 2.00 along b and 1.76 at 22° from [101], with a root mean square of 1.95. On their own k-mesh, these sums have 0.60 states per eV and atom at the Fermi level.", "The resistivity times λ is 31.2 × 10⁻¹⁶ Ω m² at 23° from c, 37.3 along b and 41.8 at 5° from [101], with a harmonic mean of 36.3.", "The remaining notes are on the crystal's structure and ground state.", "Another structure of this formula, one from Alexandria in space group Cmcm, lies 51 meV per atom below the crystal."]}, "run_times": {"this_property": ["r²SCAN single point with band energies, 13 runs (12 atoms, 144 k-points): from 28 s (bands at 84 k-points) to 1.8 min (bands at 994 k-points) on 16 vCPUs (Intel Xeon), summing to 14 min.", "BoltzTraP2, band interpolation and Boltzmann transport, 4 runs (12 atoms, 7 bands): from 2 s (84 irreducible k-points) to 8 s (1,364 irreducible k-points) on 4 vCPUs, summing to 15 s.", "BoltzTraP2, band interpolation and Boltzmann transport (12 atoms, 7 bands, 3,976 irreducible k-points): 31 s on 32 vCPUs (AMD EPYC).", "Together these used 4.0 vCPU-hours."]}}